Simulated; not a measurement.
{"formula": "MgSeO4", "space_group": "Pnma", "property": "orbital make-up of the electronic states", "method": {"name": "r²SCAN, with Löwdin's projections of the states", "program": "our DFT code", "known_error": "In our tests on 61 crystals, our DFT code and VASP agreed within 0.05 eV on a centre and 1 point on a share nine times in ten, but another choice of orbitals often changes a share by 10 to 60% of itself, and typically moves a centre by 0.1 eV, or by 0.3 for an early metal's d and 0.7 for a metal's p."}, "notes": ["Our DFT code projects the states on free atoms' orbitals, made orthogonal by Löwdin's method, and our own script averages over energy, so counts and shares are approximate.", "A shell's centre is the mean energy of the middle 80% of its filled states, over all its element's atoms, and its marks are the means around their 10% and 90% points. Its count includes its share of the bonds, so a formally empty shell has one too.", "What a shell has below the lowest energy that is counted, as in the 2s bands of N, O and F, is left out, so its count can be short.", "Energies are from the valence-band top, and states are counted down to −12 eV. A shell may have gaps between its marks, so its centre is a mean and needn't be a level. Weight in a distant band can pull a mark far out, and the centre too.", "The shares of the highest filled and the lowest empty state are means over any states that are degenerate with them. Those within 0.3 eV can differ, since a flatter band nearby can outweigh that state.", "These states are calculated without spin–orbit coupling, which would split Se 4p.", "The remaining notes are on the crystal's structure and ground state.", "The gap in r²SCAN is typically 20 to 30% too narrow, by our tests."], "caution": "Some of these results are doubtful; see the notes after them.", "structure": {"cell": {"a": 9.035, "b": 6.712, "c": 4.918}, "sites": [["Mg", "4a", 0, 0, 0], ["Se", "4c", 0.1808, 0.25, 0.4756], ["O", "4c", 0.1219, 0.25, 0.7941], ["O", "4c", 0.3644, 0.25, 0.4444], ["O", "8d", 0.1247, 0.0467, 0.3281]], "relaxed_in": "r²SCAN", "starting_structure": "a calculated one from the Materials Project"}, "values": {"filled_shells": {"Se 4p": {"electrons_per_atom": 1.4, "centre_eV": -5.4, "lower_mark_eV": -6.1, "upper_mark_eV": -3.4}, "O 2p": {"electrons_per_atom": 5.0, "centre_eV": -2.23, "lower_mark_eV": -6.0, "upper_mark_eV": -0.4}}, "shares_within_0.3_eV_of_the_valence_band_top_percent": {"O 2p": 99, "the rest": 1}, "shares_within_0.3_eV_of_the_conduction_band_bottom_percent": {"O 2p": 30, "Se 4p": 1, "the rest": 69}, "shares_of_the_highest_filled_state_percent": {"O 2p": 99, "the rest": 1}, "shares_of_the_lowest_empty_state_percent": {"O 2p": 27, "Se 4p": 1, "the rest": 72}}, "ground_state": {"method": "r²SCAN", "program": "our DFT code", "energy_above_hull_meV_per_atom": 0, "magnetic_order": "none"}, "notes_on_the_results": {"notes": ["The rest of the states lies in shells that aren't named, such as most elements' outer s, or in no orbital, as between the atoms. At the conduction-band bottom it is so large that the named shells are a poor description. Most metals' empty p shells aren't projected on, so their neighbours' counts and shares take in part of that weight."]}, "run_times": {"this_property": ["Our DFT code, r²SCAN single point with density of states (24 atoms, 60 k-points, 594-point k-mesh for the density of states): 22 s on 16 vCPUs (AMD EPYC)."]}}